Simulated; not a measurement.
{"formula": "Sr16Cu8O23", "space_group": "P-1", "property": "relaxed structure and formation energy", "method": {"name": "r²SCAN", "program": "dft", "known_error": "On oxides and halides in our tests, it missed measured formation enthalpies by 0.07 eV per atom and volumes by 1% on average. Its competing phases and elements may have used one too. Put on one zero, their energies agreed within 0.13 meV per atom in nine of ten, but about one magnetic run in fifty ended in another state."}, "notes": ["A learned potential took the relaxation's first steps, and DFT finished it. No distortion of lower symmetry was looked for, except any that an order of spins or orbitals brings, so the crystal may be unstable against one.", "The hull is built from a list of measured and predicted phases of these elements, in the same method. Most of those were relaxed by a learned potential and then loosely by DFT, which in a few left the potential's cell as it was.", "In our tests the cohesive energies of 22 transition metals missed by 0.4 eV per atom on average, and a compound carries its elements' errors in proportion.", "A label such as Sr1 counts that element's sites, in the structure's order.", "The formation energy is relative to fcc Sr (ferromagnetic in r²SCAN, unlike the real metal; the moments lower that metal by about 8 meV per Sr atom), fcc Cu and O₂ molecules.", "Our list of phases has no other structure of this formula, so none was compared.", "The relaxed crystal is itself among the listed phases, one from the Materials Project.", "r²SCAN binds monovalent Cu in oxides too weakly against divalent Cu and the metal, by about 0.1 eV for each Cu atom in our test against measurement. So it makes Cu₂O unstable against CuO and Cu, though the real one is stable.", "r²SCAN can choose the wrong magnetic order, or give one to a crystal that really has none."], "caution": "Some of these results are doubtful; see the notes after them.", "structure": {"cell": {"a": 6.832, "b": 10.105, "c": 11.248, "alpha": 106.57, "beta": 98.12, "gamma": 105.87}, "sites": [["Sr", "2i", 0.0305, 0.7411, 0.3748], ["Sr", "2i", 0.0927, 0.3861, 0.3775], ["Sr", "2i", 0.1553, 0.8632, 0.1251], ["Sr", "2i", 0.2065, 0.5093, 0.1283], ["Sr", "2i", 0.2818, 0.9914, 0.8742], ["Sr", "2i", 0.3418, 0.6412, 0.8713], ["Sr", "2i", 0.4054, 0.1138, 0.6255], ["Sr", "2i", 0.4657, 0.7612, 0.6229], ["Cu", "2i", 0.0668, 0.0653, 0.3763], ["Cu", "2i", 0.1869, 0.1862, 0.1255], ["Cu", "2i", 0.3218, 0.3208, 0.8793], ["Cu", "2i", 0.4394, 0.4379, 0.6271], ["O", "1a", 0, 0, 0], ["O", "2i", 0.0472, 0.7372, 0.8742], ["O", "2i", 0.1052, 0.4021, 0.8845], ["O", "2i", 0.1156, 0.1163, 0.7457], ["O", "2i", 0.168, 0.8562, 0.6223], ["O", "2i", 0.2059, 0.5153, 0.6255], ["O", "2i", 0.253, 0.2511, 0.5017], ["O", "2i", 0.3012, 0.9861, 0.3755], ["O", "2i", 0.3265, 0.6394, 0.3727], ["O", "2i", 0.3731, 0.3739, 0.2483], ["O", "2i", 0.4183, 0.1069, 0.1256], ["O", "2i", 0.4474, 0.7461, 0.1157]], "relaxed_in": "r²SCAN", "before_relaxation": {"source": "a calculated one from the Materials Project", "space_group": "P-1", "cell": {"a": 6.873, "b": 10.205, "c": 11.375, "alpha": 106.44, "beta": 98.09, "gamma": 105.44}, "sites": [["Sr", "2i", 0.0308, 0.7407, 0.3753], ["Sr", "2i", 0.0944, 0.387, 0.3769], ["Sr", "2i", 0.1557, 0.8644, 0.1245], ["Sr", "2i", 0.2073, 0.5097, 0.1288], ["Sr", "2i", 0.2804, 0.9907, 0.8748], ["Sr", "2i", 0.3414, 0.6407, 0.871], ["Sr", "2i", 0.4054, 0.1146, 0.6255], ["Sr", "2i", 0.4666, 0.7598, 0.6237], ["Cu", "2i", 0.066, 0.0648, 0.3758], ["Cu", "2i", 0.1876, 0.1868, 0.1245], ["Cu", "2i", 0.3207, 0.3201, 0.8795], ["Cu", "2i", 0.4381, 0.437, 0.6266], ["O", "1a", 0, 0, 0], ["O", "2i", 0.0485, 0.7366, 0.875], ["O", "2i", 0.1029, 0.4021, 0.8846], ["O", "2i", 0.1168, 0.1175, 0.7461], ["O", "2i", 0.1668, 0.8564, 0.6222], ["O", "2i", 0.2032, 0.5148, 0.6247], ["O", "2i", 0.2499, 0.2486, 0.4997], ["O", "2i", 0.3005, 0.9871, 0.3761], ["O", "2i", 0.3268, 0.6414, 0.3739], ["O", "2i", 0.3738, 0.3745, 0.2471], ["O", "2i", 0.4202, 0.1062, 0.125], ["O", "2i", 0.4466, 0.7469, 0.1155]]}}, "values": {"formation_energy_eV_per_atom": -2.307, "energy_above_hull_meV_per_atom": 17, "cohesive_energy_eV_per_atom": 4.97, "band_gap_eV": 0.96, "density_g_per_cm3": 5.44, "volume_Å3_per_atom": 14.8, "magnetic_order": "antiferromagnetic", "kind_of_order_is_decided_in_this_method": true, "net_moment_μB_per_formula_unit": 0.0, "dimensions_of_bonding": 3, "is_polar": false, "nearest_neighbours_Å": {"Cu–O": 1.88, "Sr–O": 2.46}, "neighbours": {"Sr1, Sr2, Sr3, Sr5, Sr7 and Sr8": "7 O at 2.48 to 2.75 Å", "Sr4 and Sr6": "6 O at 2.46 to 2.61 Å", "Cu1, Cu2 and Cu4": "4 O at 1.91 to 1.98 Å [CuO₄ square]", "Cu3": "3 O (2 at 1.88 and 1 at 2.13 Å, the nearest two 175° apart) [CuO₃, flat, with angles of 92, 93 and 175°]", "O1, O4, O7 and O10": "2 Cu at 1.91 to 2.13 Å (179 to 180° apart) and 4 Sr at 2.52 to 2.58 Å", "O2, O3, O5, O6, O8, O9, O11 and O12": "1 Cu at 1.88 to 1.98 Å and 5 Sr at 2.46 to 2.75 Å"}, "shortest_distances_of_other_pairs_Å": {"Sr–Cu": 3.19, "Sr–Sr": 3.47, "Cu–Cu": 3.48}, "lowest_mixture_of_other_formulas": [{"formula": "Sr2CuO3", "space_group": "Immm", "share_of_atoms": 0.894, "formation_energy_eV_per_atom": -2.317, "structure_is_from": "the Materials Project"}, {"formula": "SrO", "space_group": "Fm-3m", "share_of_atoms": 0.085, "formation_energy_eV_per_atom": -2.976, "structure_is_from": "the Materials Project"}, {"formula": "Cu", "share_of_atoms": 0.021}], "energy_above_that_mixture_meV_per_atom": 17}, "notes_on_the_results": {"notes": ["Through its 6 to 7 O, each Sr shares faces with 1 to 2 Sr, edges with 7 Sr and 2 to 4 Cu, and corners with 6 Sr and 1 to 3 Cu. Through their 4 O, Cu1, Cu2 and Cu4 each share edges with 8 Sr, and corners with 2 Sr and 2 Cu (Cu–O–Cu 179 to 180°). Through its 3 O, Cu3 shares edges with 4 Sr, and corners with 6 Sr and 1 Cu (Cu–O–Cu 179°).", "Whether the band gap is direct is left open, since the calculated cell is nearly 8 copies of a smaller one, whose bands it folds together.", "Without a U, the gap in r²SCAN of a compound with moments on an open d shell can be several times too narrow."]}, "run_times": {"relaxation_and_ground_state": ["The learned potential PET-MAD, first guess at the structure, which DFT may not use (47 atoms): 14 s on 4 vCPUs (Intel Xeon).", "r²SCAN single point, 5 runs (spin-polarised): from 74 s (47 atoms, 16 k-points) to 8.9 min (94 atoms, 24 k-points, light settings) on 16 vCPUs (AMD EPYC), summing to 22 min.", "r²SCAN single point (94 atoms, 24 k-points, spin-polarised, light settings): 17 min on 32 vCPUs (Intel Xeon).", "r²SCAN relaxation, 2 runs (47 atoms, 36 k-points, spin-polarised, 5 steps): 84 s to 3.6 min each on 16 vCPUs (AMD EPYC).", "r²SCAN single point, 45 runs: from 22 s (47 atoms, 36 k-points, light settings) to 3.3 min (94 atoms, 24 k-points, spin-polarised, light settings) on 16 vCPUs (AMD EPYC), summing to 71 min.", "r²SCAN single point with band energies, 2 runs (47 atoms, 72 k-points, spin-polarised): 6.4 min (bands at 103 k-points) and 8.0 min (bands at 157 k-points) on 16 vCPUs (AMD EPYC).", "Together these used 39 vCPU-hours."]}}